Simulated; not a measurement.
{"fragment": "CNH2", "formula": "CH2N", "face": "TiN(100)", "about": "Part of a network of reactions for the thermal atomic layer deposition of TiN on itself. The slab was cut from the crystal at rev-vdW-DF2's lattice (a = 4.230 Å), and is 6.4 Å thick, with its lowest 50% of atoms held and N and Ti outermost. In rev-vdW-DF2 it had the lowest surface energy of 6 endings with the film's own formula, of 6 low-index faces that aren't polar, each in its smallest cell. In rev-vdW-DF2's tests of this slab with Cl, CO and an adatom, a finer k-mesh than the energies' moved an energy of adsorption by up to 0.03 eV (1.4%), a wider cell (where the site was the same) by 0.010 eV (0.5%), and more held layers by 0.12 eV (6.2%), where the percentages are of those energies' mean size. Its low work function can bring the program's warning of density in the vacuum, but 7.5 Å more vacuum moved the energies of NH₃, NH₂ and Br by under 0.001 eV (0.1% of their binding). Vibrations are taken on a rigid slab, so by the reduced mass the stretch of a bond to one of its N, other than H's, can be a quarter or more too low.", "method": "Plane-wave PAW DFT. rev-vdW-DF2 made the structures and vibrations, from starts that learned potentials proposed, and r²SCAN+rVV10, optB88-vdW and RPBE are single points on those structures. optB88-vdW is close kin to rev-vdW-DF2, so their agreement shows little, and RPBE has no dispersion, so it binds large fragments too weakly. A star marks what is adsorbed. Each fragment is alone in its cell on a clean face, where a film that grows is crowded and rough. Energies are electronic, with no zero-point energy unless they say so. The slab is Ti48N48, with its lowest 48 atoms held, in a cell of 1.07 nm² by 22.5 Å, with a dipole correction. Its k-mesh is 2×2 shifted for structures and 3×3 for energies, which are extrapolated from a Gaussian smearing of 0.2 eV. Each energy had a search for lower electronic states. rev-vdW-DF2's also tested for a magnet, and the other methods have spin only where it found one. Free molecules and solids were relaxed in rev-vdW-DF2 too, in cells and meshes of their own, and each method has one cutoff for them and the slab. Atoms count as bonded within 1.22 times the sum of their covalent radii plus 0.1 Å, and hollows of different stacking aren't told apart. Wavenumbers are with the slab held still, so by the reduced mass the stretch of a bond to one of its atoms is too low, by up to about half where that atom is much the lighter.", "search": "The learned potential PET-MAD relaxed 40 starts, which were made by docking it at random sites. It then tried 16 changes to the lowest. Another learned potential relaxed 96 more starts. DFT relaxed 2 of the proposed structures.", "known_errors": ["Against 9 binding energies of H, O and small molecules on Ru, Rh and Ir, derived from measurements, the mean absolute error was 0.33 eV (29% of the mean size) in rev-vdW-DF2, 0.49 (43%) in r²SCAN+rVV10, 0.33 (29%) in optB88-vdW and 0.29 (25%) in RPBE. In rev-vdW-DF2, all of them were too strong. RPBE's error is mostly that of NH₃ and two alkanes, which it binds too weakly or not at all. In rev-vdW-DF2, 7 differences between them of over 0.2 eV (0.61 on average) were 25% off, and 100% had the right sign. So rev-vdW-DF2 missed our pass mark (0.2 eV and 25%, with differences under 50% off and 85% right in sign). Trends between faces are barely tested. No measured case had a halogen, a precursor or a large ligand, or was on Mo or a compound.", "A random 75 early fragments were searched again, about three times as hard and from another seed. In rev-vdW-DF2 that found a state over 0.1 eV lower (3% of a mean formation energy) in 6 of them, by at most 0.8 eV. The larger ones among them had had about 50 to 65 starts on PET-MAD, where later ones have 112."], "formation_energy_eV": {"reaction": "CH4(g) + NH3(g) → CNH2* + 2.5 H2(g)", "rev-vdW-DF2": 2.74, "r²SCAN+rVV10": 3.02, "optB88-vdW": 2.73, "RPBE": 3.49, "range": "0.76 eV, 25% of their mean size (0.29 eV without RPBE)", "signs": "agree"}, "in_rev-vdW-DF2": {"bonded": "C to 1 N and 2 Ti; N to 1 Ti", "bonds_to_the_slab_Å": {"C1–N(s)": [1.35], "C1–Ti(s)": [2.1, 2.35], "N2–Ti(s)": [2.27]}, "own_bonds_Å": {"C1–N2": 1.44, "N2–H3": 1.02, "N2–H4": 1.03}, "bader_charge_e": 0.03, "bader_charges_e": {"C1": 0.38, "N2": -1.09, "H3": 0.38, "H4": 0.36}, "work_function_eV": {"clean": 3.17, "with_it": 2.87}, "d_band_centre_of_the_bonded_atoms_when_clean_eV": 0.79, "largest_move_of_a_slab_atom_Å": 0.53, "wavenumbers_cm-1": "201 222 409 458 543 731 787 1093 1162 1543 3305 3479", "poses_and_their_eV_above_it_on_the_structures_mesh": [["C to 1 N and 2 Ti; N to 1 Ti", 0.0], ["C to 1 N and 2 Ti; N to 1 Ti", 0.02]], "structure_Å": "C1 0.00 0.00 1.34; N2 0.97 0.73 2.11; H3 1.47 0.16 2.78; H4 0.64 1.61 2.52; Ti(s) 1.61 1.01 -0.05; Ti(s) -0.10 -1.59 -0.04; N(s) -0.71 0.75 0.47"}, "run_times": ["a search for a fragment's poses with the learned potential PET-MAD (100 atoms): 247 s on 16 vCPUs (Intel Xeon).", "relaxations with a learned potential, and not DFT (100 atoms): 10 s on one shared H100.", "rev-vdW-DF2 relaxation of a slab, 3 runs (96 to 100 atoms): 72 to 277 s each on 16 vCPUs (Intel Xeon).", "rev-vdW-DF2 single point on a slab, with a search for lower electronic states, 3 runs (96 to 100 atoms): 50 to 837 s each on 16 vCPUs (AMD EPYC, Intel Xeon).", "r²SCAN+rVV10 single point on a slab, with a search for lower electronic states, 2 runs (96 to 100 atoms): 131 to 158 s each on 16 vCPUs (AMD EPYC).", "optB88-vdW single point on a slab, with a search for lower electronic states, 2 runs (96 to 100 atoms): 59 to 105 s each on 16 vCPUs (AMD EPYC, Intel Xeon).", "RPBE single point on a slab, with a search for lower electronic states, 2 runs (96 to 100 atoms): 38 to 47 s each on 16 vCPUs (AMD EPYC, Intel Xeon).", "rev-vdW-DF2 force constants of an adsorbate by finite differences in the DFT code (100 atoms): 995 s on 16 vCPUs (Intel Xeon)."]}